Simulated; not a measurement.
{"formula": "Y2Ge2O7", "space_group": "Fd-3m", "property": "core-level shift in X-ray photoemission", "of": {"line": "Ge 3d", "reference": "germanium, in space group 227"}, "method": {"name": "r²SCAN without spin–orbit coupling, with a core electron taken out of one atom in a supercell of 88 atoms, and the valence electrons relaxed (ΔSCF). Our own script subtracts the reference crystal's result", "program": "VASP 6.6.1, with our DFT code and pydefect 0.10.1 for a charged supercell's images", "known_error": "In our tests on 16 lines of oxides with a gap, 11 shifts were 0.4 to 1.5 eV above the measured ones, by 1.1 on average, and the others, which were Ti's and those of the narrow-gap Bi₂O₂Se, were up to 0.8 below them."}, "notes": ["The hole leaves the supercell charged. The screening part includes a correction of +0.51 eV for its periodic images, with the electrons' permittivity of 4.1 that our DFT code gives in r²SCAN.", "Where Ge is bonded to oxygen or fluorine, as here, its line is less sure than usual. In our tests on oxides, a second code's shifts differed from VASP's by 0.3 to 0.5 eV.", "Counted from the valence band's top, as the known error's measurements of such crystals are too, a shift tells as much of that top as of the atom's charge. Counted from the Fermi level, as most spectra are, the line would lie higher by up to that top's real distance from the conduction band. The top is r²SCAN's, whose error differs between kinds of state, so a small shift between two crystals with unlike tops may be the functional's.", "The reference is counted from its valence band's top, so the shift is higher than it would be from its Fermi level, by up to its gap. The reference's hole is corrected for its periodic images, and that is subtracted with it.", "A positive shift is a higher binding energy than the reference's. The initial-state part is from the level's depth in the ground state, and the screening part is positive where the hole is screened less well than in the reference. Satellites, vibrations and surfaces are left out.", "The level's depth is from the crystal's own cell, and the screening part from two runs of the supercell with the same settings, with the hole and without. There the hole's atom is a species of its own, and the others may have softer PAW files.", "The reference was calculated at its measured structure.", "The remaining notes are on the crystal's structure and ground state.", "The gap in r²SCAN is typically 20 to 30% too narrow, by our tests."], "structure": {"origin_choice": 2, "cell": {"a": 9.915}, "sites": [["Y", "16c", 0, 0, 0], ["Ge", "16d", 0.5, 0.5, 0.5], ["O", "8a", 0.125, 0.125, 0.125], ["O", "48f", 0.4236, 0.125, 0.125]], "relaxed_in": "r²SCAN", "starting_structure": "a calculated one from the Materials Project"}, "values": {"binding_energy_from_the_valence_band_top_eV": 28.56, "binding_energy_shift_eV": -0.8, "initial_state_part_eV": -1.69, "screening_part_eV": 0.89, "counted_from": "the valence band's top", "reference_counted_from": "the valence band's top"}, "ground_state": {"method": "r²SCAN", "program": "our DFT code", "energy_above_hull_meV_per_atom": 0, "magnetic_order": "none"}, "run_times": {"this_property": ["Our DFT code, r²SCAN DFPT permittivity and Born charges with their ground state (22 atoms, 4×4×4 k-mesh, further k-points of its own for the field's response): 13 s on 16 vCPUs (AMD EPYC).", "pydefect, image-charge correction, 2 runs: 2 to 3 s each on 4 vCPUs (AMD EPYC).", "Our DFT code, r²SCAN DFPT permittivity and Born charges with their ground state (2 atoms, 9×9×9 k-mesh, further k-points of its own for the field's response): 6 s on 4 vCPUs (AMD EPYC).", "Its runs, timed or not, include those on its reference."]}}